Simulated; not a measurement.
{"formula": "Sr2NiIrO6", "space_group": "Fm-3m", "property": "refractive index and optical absorption", "method": {"name": "r²SCAN+U by independent particles, moved to HSE06's gap, without excitons, local fields, phonons or spin–orbit coupling", "program": "dft", "known_error": "We have no test on magnets, and in our tests on 54 other crystals with direct gaps over 1.2 eV, it missed the refractive index measured below the gap by 3% on average."}, "notes": ["Spin–orbit coupling, which is left out, may change the gap and this spectrum.", "The onsets share the error of HSE06's gap. In our tests on 44 magnetic insulators of 3d metals, HSE06 missed the measured gap, mostly an edge of absorption, by 0.7 eV on average, and was usually too wide.", "The remaining notes are on the crystal's structure and ground state.", "The magnetic orders were compared without spin–orbit coupling, which is strong on Ir, and can change which is lowest.", "r²SCAN+U can choose the wrong magnetic order, or give one to a crystal that really has none."], "caution": "Some of these results are doubtful; see the notes after them.", "values": {"refractive_index_at_long_wavelengths": 2.5, "electronic_permittivity": 6.27, "refractive_index_at_589_nm": 3.11, "abbe_number": null, "onset_of_direct_absorption_at_1_per_μm_eV": 2.12, "onset_above_band_gap_eV": 0.31, "onset_of_direct_absorption_at_10_per_μm_eV": 2.18, "direct_absorption_at_589_nm_per_μm": 0.42, "efficiency_of_an_ideal_solar_cell_0.5_μm_thick_by_direct_absorption_percent": 17.7}, "structure": {"cell": {"a": 7.871}, "sites": [["Sr", "8c", 0.25, 0.25, 0.25], ["Ni", "4a", 0, 0, 0], ["Ir", "4b", 0.5, 0.5, 0.5], ["O", "24e", 0.2562, 0, 0]], "relaxed_in": "r²SCAN+U (U = 2.4 eV on Ni)", "starting_structure": "a calculated one from the Open Quantum Materials Database"}, "ground_state": {"method": "r²SCAN+U", "program": "dft", "energy_above_hull_meV_per_atom": 8, "magnetic_order": "antiferromagnetic"}, "notes_on_the_results": {"notes": ["Every transition is moved up by 1.16 eV, which makes the least direct gap 1.89 eV, as in HSE06. The band gap in HSE06 is 1.81 eV, and without phonons nothing is absorbed between the two.", "The transition across r²SCAN+U's least direct gap is forbidden or nearly so: its Kane energy 2|p|²/m is under 0.01 eV. The first transition at that point whose mean Kane energy is 1 eV or more lies 1.75 eV higher.", "The polarisations' onsets lie close together: their spread, from where one reaches 1 per μm to where all do, is 0.05 eV.", "Up to 9 eV, the mean ε₂, smoothed by 0.1 eV, has peaks of 4.0 at 2.5 eV, 10 at 3.6 eV, 3.4 at 5.4 eV and 3.9 at 6.7 eV.", "Light of 589 nm lies above the direct gap, so the index there is the real part of a complex one, which we haven't tested and which can change fast with the wavelength. The mean index doesn't rise from 656 nm to 486, where it is 2.83 and 2.72, so it has no Abbe number.", "Sunlight (AM1.5G) offers 19.4 mA/cm² above the band gap of 1.81 eV, of which a film 500 nm thick on a mirror, with no reflection at its front, absorbs 12.8 by direct transitions. With only the radiative loss of a perfect absorber with that gap, a film's efficiency would be 17.7%. That is as uncertain as the absorption near the edge.", "The shift exceeds the gap that it corrects, so the strength of the absorption near the edge is uncertain. Where that absorption is strong, the index is uncertain too, even at long wavelengths. In a magnet one shift for all transitions is crude, and those within an ion's own shell, which colour many such crystals, are missing. Its magnetic order, with its orbitals, has less symmetry than the given structure, and so adds to any difference between polarisations. Domains, or warmth, would average that part out. If p, d or f levels of Ir form a band edge, spin–orbit coupling mixes them, which can brighten a weak or forbidden transition, though not one that parity forbids.", "The order of its spins splits polarisations that the given structure makes alike, so the spread of the onsets is unsure, and the birefringence may owe something to that order.", "HSE06 can hold up moments and open a false gap in a compound of a 4d or 5d metal that is really a metal, as many ruthenates and molybdates are.", "The remaining notes are on the crystal's structure and ground state.", "The crystal lies 8 meV per atom above another structure of this formula, one from the Materials Project in space group I4/m.", "In its magnetic order, a distortion shifts atoms by up to 0.01 Å, which is averaged out in the structure that is given.", "The crystal has moments on Ir, which has no U, and in our tests on such compounds the gap in r²SCAN+U was typically a third of HSE06's."]}, "run_times": {"this_property": ["HSE06 single point with band energies (40 atoms, 16 k-points, bands at 4 k-points, spin-polarised): 47 s on 32 vCPUs (AMD EPYC).", "r²SCAN+U single point with independent-particle optics (40 atoms, 128 k-points, 372 bands, k·p interpolation between the k-points, spin-polarised): 3.1 min on 16 vCPUs (AMD EPYC).", "r²SCAN+U single point with independent-particle optics (40 atoms, 128 k-points, 1 k-point for the optics, 130 empty bands, spin-polarised): 67 s on 16 vCPUs (AMD EPYC).", "Together these used 92 vCPU-minutes."]}}